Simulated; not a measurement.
{"formula": "ScIr3B2", "space_group": "P6/mmm", "property": "altermagnetism and spin splitting", "method": {"name": "r²SCAN", "program": "dft", "known_error": "Its classing of a given order agreed with a second analysis for all 137 antiferromagnets in our tests, so it is as sure as the calculated order and structure."}, "notes": ["The values leave out spin–orbit coupling.", "The remaining notes are on the crystal's structure and ground state.", "r²SCAN can give a metal moments that are too large, or that the real one lacks, and can choose the wrong order."], "caution": "The crystal's structure or ground state is in some doubt; see the notes after the results.", "values": {"is_altermagnet": false, "largest_spin_moment_within_a_sphere_μB": 0.25}, "structure": {"cell": {"a": 5.539, "c": 2.903}, "sites": [["Sc", "1a", 0, 0, 0], ["Ir", "3g", 0.5, 0, 0.5], ["B", "2c", "1/3", "2/3", 0]], "relaxed_in": "r²SCAN", "starting_structure": "a calculated one from the Materials Project"}, "ground_state": {"method": "r²SCAN", "program": "dft", "energy_above_hull_meV_per_atom": 57, "magnetic_order": "antiferromagnetic", "kind_of_order_is_decided_in_this_method": false}, "notes_on_the_results": {"notes": ["In the calculated order, spins are parallel out to 2.90 Å, and opposed in 2/3 of the Sc–Sc pairs at 5.54 Å and in none at 5.81 Å. The real crystal's pattern can be another.", "It isn't an altermagnet, since a translation takes one spin's atoms to the other's, which makes the two spins' bands the same at every k-point. None of the orders that were searched is one.", "The remaining notes are on the crystal's structure and ground state.", "The magnetic order is undecided, since the lowest states are too close to rank with confidence."]}}